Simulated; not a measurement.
{"formula": "CaZrGeO5", "space_group": "P-1", "property": "point defect", "of": {"defect": "Nb on Zr's site", "site": ["Zr", "1a", 0, 0, 0]}, "method": {"name": "DD-RSH-CAM supercell at one k-point, with the atoms held where r²SCAN left them after a search in PBEsol, and corrected for its size", "program": "VASP 6.6.1, with our DFT code for the band gap and the permittivities, and pydefect 0.10.1 for the correction", "known_error": "Seventeen donors' levels were 0.19 eV from measured ones on average, but the six deeper than 0.1 eV were 0.4 off and the worst 1.7."}, "notes": ["VASP then ran DD-RSH-CAM on five of the defect's structures and on the perfect cell, with the atoms held. Those are the states that were stable in r²SCAN or might become so, with any other spin that lay lowest in PBEsol but that neither of the two could hold, and the hybrid hasn't tested any other charge. The valence-band top is the perfect cell's highest level, moved by r²SCAN's step from its k-point to the true top, and the gap of 7.3 eV is DD-RSH-CAM's by our DFT code. DD-RSH-CAM's share of exact exchange falls from 100% at short range to 28% at long range, which is the inverse of the crystal's electronic permittivity, and is half way between at 0.3 Å. Where a band edge is made of d levels whose shell isn't full, DD-RSH-CAM's gap can be far too wide: by 1 to 3 eV in the monoxides from MnO to NiO (Liu et al., 2020, J. Phys.: Condens. Matter 32, 015502). In our tests it is 0.7 eV too wide in TiO₂, whose shell is empty, and in LiCoO₂, whose cobalt has no moment, it is 6.5 eV where HSE06 gives 4.2.", "Where Nb has a partly filled d or f shell, its levels are less sure, since its structures and spins come from semilocal functionals, and a hybrid too can misplace such a shell.", "Each charge's spin was chosen at a k-point that splits degenerate levels, and in PBEsol unless another came close there, so a higher one may be the true one. Only the nearest neighbours are listed, so longer bonds may be left out.", "The remaining notes are on the crystal's structure and ground state.", "The gap in r²SCAN is typically 20 to 30% too narrow, by our tests."], "caution": "Some of these results are doubtful; see the notes after them.", "values": {"host_band_gap_eV": 7.32, "stable_charges": null, "transition_levels": [{"charges": "+1/0", "above_valence_band_eV": 4.7, "below_conduction_band_eV": 2.62}, {"charges": "0/-2", "above_valence_band_eV": null, "below_conduction_band_eV": null}, {"charges": "-2/-3", "above_valence_band_eV": 6.96, "below_conduction_band_eV": 0.37}]}, "structure": {"cell": {"a": 5.579, "b": 5.79, "c": 7.469, "alpha": 104.42, "beta": 101.78, "gamma": 107.29}, "sites": [["Ca", "2i", 0.3462, 0.6811, 0.2052], ["Zr", "1a", 0, 0, 0], ["Zr", "1b", 0, 0, 0.5], ["Ge", "2i", 0.3148, 0.6747, 0.7508], ["O", "2i", 0.0734, 0.6627, 0.8728], ["O", "2i", 0.1028, 0.9303, 0.2509], ["O", "2i", 0.2829, 0.3748, 0.6045], ["O", "2i", 0.3112, 0.891, 0.6251], ["O", "2i", 0.3975, 0.2459, 0.0567]], "relaxed_in": "r²SCAN", "starting_structure": "a calculated one from the Materials Project"}, "ground_state": {"method": "r²SCAN", "program": "our DFT code", "energy_above_hull_meV_per_atom": 10, "magnetic_order": "none"}, "notes_on_the_results": {"notes": ["Charges from +1 to −3 were calculated, in a supercell of 80 atoms whose images lie 10.5 Å apart. There, at one mean-value k-point, away from Γ, VASP relaxed 25 defect structures with PBEsol, and then, with r²SCAN, the best at each charge that the defect held. A relaxation stops, often at its first step in the second functional, once it is predicted to gain under 4 meV more in the first or 8 meV in the second, and that gain is counted. One that runs out of steps may have up to 50 meV left. The size correction (after Kumagai and Oba) uses a static permittivity of 13 to 20 by axis. Of two sites it is on the one that is lowest at a charge of +1, by 0.06 eV in PBEsol. Its other charges were started only there, and on another site its levels may differ.", "The study in r²SCAN has these doubts. The closed shell at a charge of −1 came out unstable beside a stable open one, from whose structure it wasn't started. So a lower form or spin of it may have been missed, and its energy and levels aren't settled. The hybrid ran only on its structures, so a level beside a charge of −1 isn't settled here either.", "As the Fermi level rises through the gap, the defect's charge seems to go from +1 to 0, then −2, then −3. (+1/0) lies 4.70 eV above the valence-band top and 2.62 eV below the conduction-band bottom. (0/−2) isn't settled, and came out 6.33 eV above the valence-band top and 1.00 eV below the conduction-band bottom. It takes more than one electron at once (negative U), and there the charge −1 lies 1.21 eV higher. (−2/−3) lies 6.96 eV above the valence-band top and 0.37 eV below the conduction-band bottom.", "Counting from the valence-band top, the study from r²SCAN's energies, in HSE06's gap of 5.7 eV, has (+1/0) at 4.02 eV; (0/−2) at 4.72 eV; (−2/−3) at 5.12 eV. That puts (+1/0) 1.64 eV, (0/−2) 0.94 eV and (−2/−3) 0.54 eV below HSE06's conduction-band bottom. Not all of that study's levels are settled.", "At a charge of +1, it has 6 O at 1.93 to 2.07 Å, where Zr had 6 O at 2.02 to 2.14 Å. At a charge of 0, with one unpaired electron and 88% of the atoms' spin on one Nb, it has 6 O at 1.96 to 2.17 Å, where Zr had 6 O at 2.02 to 2.14 Å. At a charge of −2, with one unpaired electron and 91% of the atoms' spin on one Nb, it has 6 O at 2.00 to 2.24 Å, where Zr had 6 O at 2.02 to 2.14 Å, and lies 0.3 Å off the site, and one O atom has moved 1.8 Å off its site. At a charge of −3, it has 6 O at 1.82 to 2.22 Å, where Zr had 6 O at 2.02 to 2.14 Å, and lies 0.4 Å off the site, and one O atom has moved 1.9 Å off its site.", "At a charge of −2, DD-RSH-CAM leaves a force of 1.3 eV/Å, net of any in the perfect cell, on an atom, so that state might gain up to some tenths of an eV by relaxing."]}, "run_times": {"this_property": ["Our DFT code, r²SCAN DFPT permittivity and Born charges with their ground state (16 atoms, 48 k-points, further k-points of its own for the field's response): 18 s on 16 vCPUs (AMD EPYC).", "Our DFT code, RPA@r²SCAN dielectric matrix at one q-point with its ground state (16 atoms, 4 k-points, 888 empty bands, 150 eV screening cutoff): 23 s on 16 vCPUs (AMD EPYC).", "Our DFT code, DD-RSH-CAM single point (16 atoms, 36 k-points): 68 s on 16 vCPUs (AMD EPYC).", "Our DFT code, DD-RSH-CAM's screened stand-in single point with band energies (16 atoms, 36 k-points, bands at 2 k-points): 89 s on 16 vCPUs (AMD EPYC).", "Our DFT code, r²SCAN single point (16 atoms, 48 k-points): 13 s on 4 vCPUs (AMD EPYC).", "Our DFT code, HSE06 single point with band energies (16 atoms, 36 k-points, bands at 2 k-points): 76 s on 16 vCPUs (AMD EPYC).", "Our DFT code, r²SCAN single point with band energies (16 atoms, 120 k-points, bands at 4 k-points): 9 s on 16 vCPUs (AMD EPYC).", "Our DFT code, r²SCAN DFPT Γ-point phonons, permittivity and Born charges with their ground state (16 atoms, 48 k-points, further k-points of its own for the field's response): 41 s on 16 vCPUs (AMD EPYC).", "pydefect, finite-size charge corrections, 30 runs: 2 to 3 s each on 4 vCPUs (AMD EPYC), summing to 75 s.", "Its runs, timed or not, include those on the perfect crystal, and the semilocal search for the defect's structures."]}}